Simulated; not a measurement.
{"formula": "AcInBi2", "space_group": "P4/mmm", "property": "band gap", "method": {"name": "HSE06, without phonons or spin–orbit coupling", "program": "dft", "known_error": "In our tests HSE06 closed several narrow gaps, of up to 0.3 eV, and an optical one of 0.75 eV. A zero can also be false where the real crystal has a lower symmetry."}, "values": {"band_gap_eV": 0.0, "band_gap_with_spin_orbit_eV": null}, "structure": {"cell": {"a": 5.168, "c": 4.721}, "sites": [["Ac", "1a", 0, 0, 0], ["In", "1c", 0.5, 0.5, 0], ["Bi", "2e", 0, 0.5, 0.5]], "relaxed_in": "r²SCAN+rVV10", "starting_structure": "a calculated one from the Alexandria database"}, "ground_state": {"method": "r²SCAN+rVV10", "program": "dft", "energy_above_hull_meV_per_atom": 51, "band_gap_eV": 0.0, "band_gap_with_spin_orbit_eV": 0.0, "magnetic_order": "none"}, "notes_on_the_results": {"notes": ["HSE06 with spin–orbit coupling wasn't run, since so plain a metal would have no gap with it either."]}, "run_times": {"this_property": ["HSE06 single point with band energies (4 atoms, 108 k-points, bands at 5 k-points): 11 s on 16 vCPUs (AMD EPYC)."]}}